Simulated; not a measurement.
{"step": "Rh(acac)(cod)* → Rh(cyclo[CH2CH2CHCHCH2CHCHCH])(acac)* + H*", "covered_by": "Al*, 10 in the cell, or 5.6 a nm²", "abbreviations": {"acac": "acetylacetonate, C5H7O2", "cod": "1,5-cyclooctadiene, C8H12"}, "face": "Rh(211)", "about": "Part of a network of reactions for the thermal atomic layer deposition of Rh on itself. The slab was cut from the crystal at rev-vdW-DF2's lattice (a = 3.811 Å), and is 8.4 Å thick, with its lowest 50% of atoms held. It has (111) terraces three atoms wide, between (100) steps. In rev-vdW-DF2's tests of this slab with Cl, CO and an adatom, a finer k-mesh than the energies' moved an energy of adsorption by up to 0.02 eV (1.3%), a wider cell (where the site was the same) by 0.006 eV (0.4%), and more held layers by 0.03 eV (1.7%), where the percentages are of those energies' mean size. The clean slab has no moment in rev-vdW-DF2, but r²SCAN+rVV10 has a magnetic state that is 2 meV an atom lower, which isn't used.", "method": "Plane-wave PAW DFT in our DFT code. rev-vdW-DF2 made the structures and vibrations, from starts that learned potentials proposed, and r²SCAN+rVV10, optB88-vdW and RPBE are single points on those structures. optB88-vdW is close kin to rev-vdW-DF2, so their agreement shows little. RPBE has no dispersion, so it binds large fragments too weakly, to the slab and to each other. A star marks what is adsorbed. Energies are electronic, with no zero-point energy unless they say so. PET-MAD ran with D3 dispersion. The slab is Rh120, with its lowest 60 atoms held, in a cell of 1.78 nm² by 27.5 Å, with a dipole correction. Its k-mesh is 2×2 shifted for structures and 2×2 shifted for energies, which are extrapolated from a Gaussian smearing of 0.2 eV. Each energy had a search for lower electronic states. rev-vdW-DF2's also tested for a magnet, and the other methods have spin only where it found one. In a bond or a structure the slab's atoms are marked (s) and the layer's (l), and z is from the slab's highest atom under the layer alone. Atoms count as bonded within 1.22 times the sum of their covalent radii plus 0.1 Å, and hollows of different stacking aren't told apart. Wavenumbers are with the slab held still, so by the reduced mass the stretch of a bond to one of its atoms is too low, by up to about half where that atom is much the lighter. The layer is held still too, so the stretch of a heavy atom's bond to one of its light atoms can be several times too low. The layer serves as the surface. Its atoms stay near their places in the lowest arrangement found in which all touch the slab, and none of the slab's moves by over about 1.8 Å. Each energy is taken against that layer alone. Whatever the equation names is added to the whole layer. Whether such a layer would form, or last at a process's temperature, isn't tested here. Each reactant and product is at its lowest found, in a cell of its own with the whole layer.", "the_layer_alone_in_rev-vdW-DF2": {"copies_by_their_bonds": {"Al to 5 Rh": 10}, "contacts_of_bonding_length_between_copies": {"Al–Al": 10}}, "search": "The learned potential PET-MAD began 18 scans and 40 guesses with the bonds half made, and refined the lowest. DFT tried 2 of its lowest paths, and a lower one may exist. Moves between sites are taken to be faster than the step.", "known_errors": ["Against 15 barriers of small molecules on Ru, Rh, Ir and NiAl, derived from measurements (three are those of functionals that match molecular beams, one of them RPBE), the mean absolute error was 0.41 eV (46% of the mean size) in rev-vdW-DF2, 0.50 (55%) in r²SCAN+rVV10, 0.35 (39%) in optB88-vdW and 0.16 (18%) in RPBE. On average rev-vdW-DF2 put the 7 from the gas 0.56 eV (77%) too low, the 5 splittings on the surface 0.29 eV (31%) too low and the 3 recombinations 0.28 eV (22%) too high. In rev-vdW-DF2, 29 differences between them of over 0.2 eV (0.87 on average) were 58% off, and 86% had the right sign. So rev-vdW-DF2 missed our pass mark (0.2 eV and 25%, with differences under 50% off and 85% right in sign). RPBE met it. Trends between faces are barely tested. No measured case had a halogen, a precursor or a large ligand, or was on Mo or a silicide.", "In all 26 whole reactions that were checked against tabulated enthalpies (of metal halides, carbonyls and RuO₄), all four methods put the way from the gaseous precursor to the film too far uphill, by a mean 1.6 to 1.9 eV a molecule (47% to 57% of the mean size). Their spread doesn't show this error, and how it's shared among the steps is unknown.", "That check is of clean faces. Among spectators only two values were checked, water's binding among O on Ru and CO's barrier to burning among O on Rh (with 0.44 of a layer, against the measured 0.5), and the mean absolute error was 0.18 eV (20% of the mean size) in rev-vdW-DF2, 0.33 (37%) in r²SCAN+rVV10, 0.18 (21%) in optB88-vdW and 0.27 (30%) in RPBE. These are too few for a pass.", "A lower arrangement may exist. A fragment that is no step's reactant has seldom had such a start.", "Of 161 random states and tops on covered faces, a search twice as long from another seed found one lower by over 0.1 eV for 29 (18%), by 1.12 eV at most, and only a higher one for 25. It found one for 1 of the 2 that had none.", "In 14 random cases with no spin in the narrower cells, VASP's r²SCAN+rVV10 gave the saddles' heights over their two ends within 0.008 eV of this program's on average (1.0% of their mean size), and 0.04 eV at worst."], "outcome": "The top is a saddle that was converged on DFT's forces, with a negative curvature along its mode. DFT relaxations from its two sides gave the structures before and after it. Those could stop at 0.05 eV/Å, so either may be a shelf and no true minimum.", "top_above_the_reactants_eV": {"covered": {"rev-vdW-DF2": 1.24, "r²SCAN+rVV10": 1.11, "optB88-vdW": 1.51, "RPBE": 1.8, "range": "0.69 eV, 49% of their mean size (0.40 eV without RPBE)"}, "clean": {"rev-vdW-DF2": 0.4, "r²SCAN+rVV10": 0.38, "optB88-vdW": 0.51, "RPBE": 0.5}}, "top_above_the_free_molecule_eV": {"covered": {"rev-vdW-DF2": -1.97, "r²SCAN+rVV10": -2.65, "optB88-vdW": -1.89, "RPBE": 1.4, "range": "4.05 eV, 205% of their mean size (0.76 eV without RPBE)", "signs": "differ, but only by RPBE's"}, "clean": {"rev-vdW-DF2": -3.11, "r²SCAN+rVV10": -3.87, "optB88-vdW": -2.95, "RPBE": 0.34}}, "rise_of_the_top_from_the_clean_face_eV": {"rev-vdW-DF2": 1.14, "r²SCAN+rVV10": 1.23, "optB88-vdW": 1.06, "RPBE": 1.06, "range": "0.17 eV, 15% of their mean size (0.17 eV without RPBE)", "signs": "agree"}, "rates": {"about": "By transition-state theory, at kT/h over the highest in free energy of the top and the two sides, with no tunnelling, diffusion or count of equivalent paths. Where two fragments meet, a constant is per site, and is to be multiplied by both coverages. The adsorbate's atoms vibrate harmonically on a rigid slab, with imaginary modes and those under 50 cm⁻¹ raised to that, which understates the entropy of what is loosely bound. They leave out the layer's own vibrations and the entropy of its arrangements. The products apart have no energy here, so no rise to them is counted.", "°C": [200, 300, 400], "forward": {"rev-vdW-DF2_zero_point_change_to_the_top_eV": -0.21, "rev-vdW-DF2_prefactor_over_the_top_at_300_°C_per_s": "7.0e+11", "log10_rate_constant_per_s": {"rev-vdW-DF2": [0.8, 2.8, 4.2], "r²SCAN+rVV10": [2.2, 3.9, 5.1], "optB88-vdW": [-2.1, 0.4, 2.1], "RPBE": [-5.2, -2.2, 0.0], "range": [7.4, 6.1, 5.1], "range_without_RPBE": [4.3, 3.5, 3.0]}}, "from_the_gas": {"about": "Of an ideal gas that is trapped at every collision, and then either leaves or takes this step, on 15 sites a nm².", "collisions_per_site_and_s_at_10_Pa": [4600.0, 4200.0, 3800.0], "log10_chance_per_collision": {"rev-vdW-DF2": [0.0, 0.0, 0.0], "r²SCAN+rVV10": [0.0, 0.0, 0.0], "optB88-vdW": [0.0, 0.0, 0.0], "RPBE": [-20.5, -18.3, -16.6], "range": [20.5, 18.3, 16.6], "range_without_RPBE": [0.0, 0.0, 0.0]}}}, "in_rev-vdW-DF2": {"apart": {"Rh(acac)(cod)*": "Rh to 1 Al and 2 Rh; O to 2 Al (×2); C to 1 Rh"}, "along_the_path": {"before": {"eV_against_the_top_on_the_structures_mesh": -1.1, "parting_C23–H25_Å": 1.11, "bonded": "Rh to 2 Al; C to 1 Rh (×2); O to 1 Al (×2); C to 3 Rh"}, "top": {"eV_against_the_top_on_the_structures_mesh": 0.0, "parting_C23–H25_Å": 1.63, "bonded": "Rh to 2 Al; C to 1 Rh (×3); O to 1 Al (×2); C to 3 Rh; H to 2 Rh"}, "after": {"eV_against_the_top_on_the_structures_mesh": -0.47, "parting_C23–H25_Å": 2.39, "bonded": "Rh to 2 Al; C to 1 Rh (×3); O to 1 Al (×2); C to 3 Rh; H to 3 Rh"}}, "at_the_top": {"bonds_to_the_slab_Å": {"Rh1–Al(l)": [2.84, 3.0], "C6–Rh(s)": [2.15], "O7–Al(l)": [1.83], "C8–Rh(s)": [2.4, 2.51, 2.54], "C10–Rh(s)": [2.17], "O15–Al(l)": [1.82], "C23–Rh(s)": [2.49], "H25–Rh(s)": [1.7, 1.93]}, "own_bonds_Å": {"C2–C6": 1.51, "Rh1–O7": 2.09, "C6–O7": 1.42, "C6–C8": 1.46, "C8–C10": 1.46, "C10–C11": 1.51, "Rh1–O15": 2.11, "C10–O15": 1.43, "Rh1–C16": 2.12, "Rh1–C18": 2.13, "C16–C18": 1.41, "C18–C20": 1.52, "C20–C23": 1.52, "Rh1–C26": 2.12, "C23–C26": 1.49, "Rh1–C28": 2.12, "C26–C28": 1.42, "C28–C30": 1.52, "C16–C33": 1.51, "C30–C33": 1.53}, "bader_charge_e": -1.32, "bader_charges_e": {"Rh1": 0.55, "C2": 0.01, "C6": 0.39, "O7": -1.25, "C8": -0.14, "C10": 0.37, "C11": 0.02, "O15": -1.25, "C16": -0.07, "C18": -0.09, "C20": 0.05, "C23": -0.08, "C26": -0.08, "C28": -0.09, "C30": 0.06, "C33": 0.06}, "work_function_eV": {"the_layer_alone": 4.77, "with_it": 3.9}, "wavenumbers_cm-1": "865i 48 70 80 83 103 117 134 181 184 192 213 235 252 255 256 264 280 288 327 346 359 377 389 400 407 419 441 448 491 514 541 547 567 588 659 684 700 746 769 791 802 813 854 866 885 890 924 932 948 975 978 984 1000 1000 1005 1006 1029 1045 1075 1109 1135 1168 1169 1178 1182 1195 1222 1251 1281 1291 1319 1333 1335 1340 1350 1353 1391 1393 1406 1408 1410 1410 1429 1457 1467 1593 2705 2835 2850 2889 2895 2904 2904 2905 2911 2931 2944 2956 2962 2991 3001 3002 3004 3010", "structure_Å": "Rh1 0.00 0.00 3.11; C2 2.83 2.87 2.47; H3 2.79 2.64 3.55; H4 3.90 3.06 2.21; H5 2.26 3.79 2.28; C6 2.25 1.71 1.69; O7 0.89 1.58 2.08; C8 3.08 0.51 1.60; H9 4.13 0.70 1.96; C10 2.71 -0.89 1.70; C11 3.66 -1.77 2.50; H12 3.52 -1.55 3.58; H13 4.72 -1.58 2.25; H14 3.45 -2.83 2.32; O15 1.38 -1.24 2.10; C16 -0.99 1.26 4.50; H17 -0.36 2.16 4.60; C18 -1.76 1.19 3.32; H19 -1.67 2.04 2.64; C20 -2.99 0.34 3.08; H21 -3.67 0.88 2.39; H22 -3.56 0.19 4.02; C23 -2.62 -1.01 2.48; H24 -3.47 -1.72 2.54; H25 -2.95 -1.50 0.96; C26 -1.38 -1.61 3.04; H27 -1.00 -2.47 2.47; C28 -0.86 -1.48 4.36; H29 -0.07 -2.20 4.61; C30 -1.63 -0.93 5.56; H31 -1.38 -1.52 6.45; H32 -2.71 -1.04 5.40; C33 -1.26 0.54 5.80; H34 -2.05 1.07 6.38; H35 -0.35 0.59 6.42; Al(l) -0.08 1.26 0.57; Al(l) 0.48 -1.46 0.53; Rh(s) 2.35 1.75 -0.46; Rh(s) 2.89 -0.97 -0.46; Rh(s) 4.89 0.85 0.05; Rh(s) -1.81 -0.52 0.18; Rh(s) -3.65 -2.29 -0.66"}}, "notes": ["The two faces' tops are bound in unlike ways, so their difference includes a change of path."], "doubts": ["Some of these results are doubtful; see the notes after them."], "notes_on_the_results": {"doubts": ["On PET-MAD 23 of 112 starts of Rh(acac)(cod)* broke up, so it may split as it lands. Its state is only the lowest that stayed whole."]}, "run_times": ["a search for a fragment's layers with the learned potential PET-MAD (160 atoms): 5,094 s on 16 vCPUs (Intel Xeon).", "anneals by molecular dynamics, and relaxations with a learned potential, and not DFT (130 atoms): 38 s on one shared H100.", "relaxations with a learned potential, and not DFT (130 atoms): 1 s on one shared H100.", "rev-vdW-DF2 relaxation of a slab in our DFT code, 3 runs (130 atoms): 169 to 191 s each on 16 vCPUs (AMD EPYC, Intel Xeon).", "rev-vdW-DF2 single point on a slab in our DFT code, with a search for lower electronic states, 4 runs (130 to 165 atoms): 129 to 1,862 s each on 16 vCPUs (Intel Xeon).", "a search for a fragment's poses with the learned potential PET-MAD (165 atoms): 4,633 s on 16 vCPUs (Intel Xeon).", "a search for a step's saddles with the learned potential PET-MAD (165 atoms): 5,745 s on 16 vCPUs (Intel Xeon).", "rev-vdW-DF2 search for a saddle and its ends in our DFT code, with the learned potential PET-MAD choosing the steps (165 atoms): 2,452 s on 16 vCPUs (AMD EPYC).", "r²SCAN+rVV10 single point on a slab in our DFT code, with a search for lower electronic states, 2 runs (130 to 165 atoms): 261 to 1,047 s each on 16 vCPUs (AMD EPYC, Intel Xeon).", "optB88-vdW single point on a slab in our DFT code, with a search for lower electronic states, 2 runs (130 to 165 atoms): 231 to 289 s each on 16 vCPUs (Intel Xeon).", "RPBE single point on a slab in our DFT code, with a search for lower electronic states, 2 runs (130 to 165 atoms): 92 to 273 s each on 16 vCPUs (AMD EPYC, Intel Xeon).", "rev-vdW-DF2 force constants of an adsorbate by finite differences in our DFT code, 6 runs (165 atoms): 3,071 to 6,799 s each on 16 vCPUs (Intel Xeon)."]}